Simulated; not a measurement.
{"material": "Ge/In₀.₇₅Ga₀.₂₅P on In₀.₇₅Ga₀.₂₅P(110)", "family": "junctions between semiconductors of different families", "design": {"substrate": "In0.75Ga0.25P", "face": "110", "first": "Ge", "second": "In0.75Ga0.25P"}, "junction": "Ge/In₀.₇₅Ga₀.₂₅P on In₀.₇₅Ga₀.₂₅P(110)", "substrate": "In0.75Ga0.25P", "face": "110", "method": "VASP. Each layer is strained to the substrate's lattice and relaxed in r²SCAN+rVV10. Its band edges are HSE06's, plus the shift that spin–orbit coupling gives the valence edge in r²SCAN. A superlattice of the two, relaxed in r²SCAN, lines them up. An alloy's conduction edge is the centre of its lowest unfolded valley. Its valence edge comes from the centre of its cell's three top levels, split again by the standard three-band formula, with its parents' calculated splitting under this strain and the cell's own strength of spin–orbit coupling.", "check_against_measurements": {"summary": "Against 14 measured junctions between families, the barrier for holes missed by 0.38 eV on average and by up to 0.75. Ten have germanium or its tin alloy as one side, six of them from one laboratory, and all ten steps came out too large in size. Only two join a III–V to a II–VI, and both came out about 0.2 eV too small. The other two, with silicon and copper chloride, came out 0.6 eV too small, and silicon-rich layers were left out of these rules after that was seen. Ten were measured on (001), where the offset depends on the interface's make-up, and all were calculated on (110). Barriers for electrons missed by 0.34 on average, their changes were no better than predicting none, and the gaps weren't scored.", "properties": {"barrier for holes": {"bar": "missed, with values 0.38 eV off on average against a bar of 0.34, though its error in a change is 0.17 where predicting no change has 0.49", "least_change_taken_as_resolved": "0.65 eV"}}, "failed": {"barrier for electrons": "an error in a change of 0.34 eV, against a bar of 0.17 and 0.33 for predicting no change"}}, "limits": "The atoms are at rest and the interfaces abrupt. Each layer is taken as coherent and uniform, whether or not it could be grown so. This method's gaps are mostly too small, by up to about 0.3 eV in cubic III–V compounds, 0.5 in cubic II–VI ones and 0.9 in ZnO, so it can close a narrow gap that is really open. Real interfaces between families mix and dope each other, which is left out. Against the centre of the top levels in cells of 256 atoms, in r²SCAN without spin–orbit coupling, an alloy's valence edge was mostly within 0.04 eV, but up to 0.12 too low in alloys of very unlike anions, whose highest, partly localised level lay up to 0.18 above it. The small cell also mixes the valleys, so the conduction edge can lie 0.3 eV above the cell's lowest level, and is then uncertain by about 0.1.", "definition": "A barrier is the step in energy that a carrier meets in passing from the first layer into the second, as the mean of the superlattice's two interfaces. For electrons it is the second layer's conduction edge less the first's, and for holes the first layer's valence edge less the second's.", "barriers_eV": {"HSE06": {"electrons": 0.249, "holes": 1.016}, "HSE06 with spin–orbit coupling": {"electrons": 0.249, "holes": 1.034}}, "alignment_as_calculated": "of type I, with both carriers in the first layer, though its smaller barrier is near enough to zero for the method's error to change the type", "first_layer": {"material": "Ge", "cell": "four atoms", "unstrained_a_by_Vegards_law_A": 5.65, "mean_strain_in_plane_percent": 2.18, "strain_along_growth_axis_percent": -0.75, "mean_tensile_stress_in_plane_GPa": 3.5, "mean_bond_lengths_A": {"Ge–Ge": 2.476}, "band_gap_eV": {"HSE06": 0.327, "HSE06 with spin–orbit coupling": 0.281}, "HSE06_valleys_above_conduction_edge_eV": {"Γ": [-0.0], "L": [0.04, 0.04, 0.33, 0.33], "Δ": [0.56, 0.56, 0.63], "X": [0.76, 0.76, 0.65]}, "r2SCAN_splitting_of_top_two_valence_bands_eV": 0.195, "structure_before_relaxing": {"cell_A": [[4.082, 0.0, 0.0], [0.0, 5.773, 0.0], [0.0, 0.0, 3.944]], "symbols": ["Ge", "Ge", "Ge", "Ge"], "positions_A": [[0.0, 0.0, 0.986], [0.0, 1.443, 2.958], [2.041, 2.886, 2.958], [2.041, 4.33, 0.986]]}, "structure_after_relaxing": {"cell_A": [[4.082, 0.0, 0.0], [0.0, 5.773, 0.0], [0.0, 0.0, 3.965]], "symbols": ["Ge", "Ge", "Ge", "Ge"], "positions_A": [[-0.0, -0.009, 0.991], [0.0, 1.453, 2.974], [2.041, 2.877, 2.974], [2.041, 4.339, 0.991]]}}, "second_layer": {"material": "In0.75Ga0.25P", "cell": "one special quasirandom structure of 32 atoms", "unstrained_a_by_Vegards_law_A": 5.773, "mean_strain_in_plane_percent": 0.0, "strain_along_growth_axis_percent": 0.01, "mean_tensile_stress_in_plane_GPa": 0.1, "mean_bond_lengths_A": {"Ga–P": 2.391, "In–P": 2.539}, "band_gap_eV": {"HSE06": 1.592, "HSE06 with spin–orbit coupling": 1.564}, "HSE06_valleys_above_conduction_edge_eV": {"Γ": [0.0], "L": [0.61, 0.62, 0.63, 0.63], "X": [0.75, 0.74, 0.68], "Δ": [0.8, 0.79, 0.73]}, "splitting_of_top_two_valence_bands_from_its_parents_under_this_strain_eV": 0.0, "small_cells_own_highest_level_above_the_valence_edge_eV": 0.013, "structure_before_relaxing": {"cell_A": [[8.164, 0.0, 0.0], [0.0, 11.546, 0.0], [0.0, 0.0, 8.164]], "symbols": ["In", "P", "In", "P", "In", "P", "In", "P", "In", "P", "In", "P", "Ga", "P", "Ga", "P", "In", "P", "In", "P", "Ga", "P", "In", "P", "In", "P", "In", "P", "Ga", "P", "In", "P"], "positions_A": [[0.0, 0.0, 1.021], [0.0, 1.443, 3.062], [2.041, 2.886, 3.062], [2.041, 4.33, 1.021], [0.0, 0.0, 5.103], [0.0, 1.443, 7.144], [2.041, 2.886, 7.144], [2.041, 4.33, 5.103], [0.0, 5.773, 1.021], [0.0, 7.216, 3.062], [2.041, 8.66, 3.062], [2.041, 10.103, 1.021], [0.0, 5.773, 5.103], [0.0, 7.216, 7.144], [2.041, 8.66, 7.144], [2.041, 10.103, 5.103], [4.082, 0.0, 1.021], [4.082, 1.443, 3.062], [6.123, 2.886, 3.062], [6.123, 4.33, 1.021], [4.082, 0.0, 5.103], [4.082, 1.443, 7.144], [6.123, 2.886, 7.144], [6.123, 4.33, 5.103], [4.082, 5.773, 1.021], [4.082, 7.216, 3.062], [6.123, 8.66, 3.062], [6.123, 10.103, 1.021], [4.082, 5.773, 5.103], [4.082, 7.216, 7.144], [6.123, 8.66, 7.144], [6.123, 10.103, 5.103]]}, "structure_after_relaxing": {"cell_A": [[8.164, 0.0, 0.0], [0.0, 11.546, 0.0], [0.0, 0.0, 8.165]], "symbols": ["In", "P", "In", "P", "In", "P", "In", "P", "In", "P", "In", "P", "Ga", "P", "Ga", "P", "In", "P", "In", "P", "Ga", "P", "In", "P", "In", "P", "In", "P", "Ga", "P", "In", "P"], "positions_A": [[0.023, -0.038, 1.002], [0.007, 1.44, 3.07], [2.059, 2.908, 3.124], [2.051, 4.301, 1.022], [0.02, -0.027, 5.12], [-0.001, 1.469, 7.136], [2.062, 2.915, 7.085], [2.041, 4.506, 5.104], [0.019, 5.803, 0.998], [0.001, 7.159, 3.167], [2.059, 8.636, 3.11], [2.044, 9.953, 0.913], [0.019, 5.821, 5.118], [0.1, 7.246, 7.031], [2.064, 8.629, 7.081], [2.141, 10.101, 5.198], [4.062, -0.035, 1.004], [4.067, 1.35, 3.175], [6.1, 2.914, 3.128], [6.113, 4.331, 1.017], [4.064, -0.023, 5.125], [4.081, 1.379, 7.036], [6.101, 2.92, 7.09], [6.122, 4.534, 5.122], [4.065, 5.799, 1.0], [4.081, 7.128, 3.159], [6.105, 8.633, 3.121], [6.124, 10.043, 1.023], [4.063, 5.811, 5.119], [3.987, 7.215, 7.043], [6.108, 8.631, 7.09], [6.022, 10.192, 5.106]]}}, "superlattice_before_relaxing": {"cell_A": [[8.164, 0.0, 0.0], [0.0, 11.546, 0.0], [0.0, 0.0, 32.191]], "symbols": ["Ge", "Ge", "Ge", "Ge", "Ge", "Ge", "Ge", "Ge", "Ge", "Ge", "Ge", "Ge", "Ge", "Ge", "Ge", "Ge", "Ge", "Ge", "Ge", "Ge", "Ge", "Ge", "Ge", "Ge", "Ge", "Ge", "Ge", "Ge", "Ge", "Ge", "Ge", "Ge", "Ge", "Ge", "Ge", "Ge", "Ge", "Ge", "Ge", "Ge", "Ge", "Ge", "Ge", "Ge", "Ge", "Ge", "Ge", "Ge", "Ge", "Ge", "Ge", "Ge", "Ge", "Ge", "Ge", "Ge", "Ge", "Ge", "Ge", "Ge", "Ge", "Ge", "Ge", "Ge", "In", "P", "In", "P", "In", "P", "In", "P", "In", "P", "In", "P", "Ga", "P", "Ga", "P", "In", "P", "In", "P", "Ga", "P", "In", "P", "In", "P", "In", "P", "Ga", "P", "In", "P", "In", "P", "In", "P", "In", "P", "In", "P", "In", "P", "In", "P", "Ga", "P", "Ga", "P", "In", "P", "In", "P", "Ga", "P", "In", "P", "In", "P", "In", "P", "Ga", "P", "In", "P"], "positions_A": [[0.0, 11.537, 0.991], [0.0, 1.453, 2.974], [2.041, 2.877, 2.974], [2.041, 4.339, 0.991], [0.0, 11.537, 4.957], [0.0, 1.453, 6.939], [2.041, 2.877, 6.939], [2.041, 4.339, 4.957], [0.0, 11.537, 8.922], [0.0, 1.453, 10.905], [2.041, 2.877, 10.905], [2.041, 4.339, 8.922], [0.0, 11.537, 12.887], [0.0, 1.453, 14.87], [2.041, 2.877, 14.87], [2.041, 4.339, 12.887], [0.0, 5.764, 0.991], [0.0, 7.226, 2.974], [2.041, 8.65, 2.974], [2.041, 10.112, 0.991], [0.0, 5.764, 4.957], [0.0, 7.226, 6.939], [2.041, 8.65, 6.939], [2.041, 10.112, 4.957], [0.0, 5.764, 8.922], [0.0, 7.226, 10.905], [2.041, 8.65, 10.905], [2.041, 10.112, 8.922], [0.0, 5.764, 12.887], [0.0, 7.226, 14.87], [2.041, 8.65, 14.87], [2.041, 10.112, 12.887], [4.082, 11.537, 0.991], [4.082, 1.453, 2.974], [6.123, 2.877, 2.974], [6.123, 4.339, 0.991], [4.082, 11.537, 4.957], [4.082, 1.453, 6.939], [6.123, 2.877, 6.939], [6.123, 4.339, 4.957], [4.082, 11.537, 8.922], [4.082, 1.453, 10.905], [6.123, 2.877, 10.905], [6.123, 4.339, 8.922], [4.082, 11.537, 12.887], [4.082, 1.453, 14.87], [6.123, 2.877, 14.87], [6.123, 4.339, 12.887], [4.082, 5.764, 0.991], [4.082, 7.226, 2.974], [6.123, 8.65, 2.974], [6.123, 10.112, 0.991], [4.082, 5.764, 4.957], [4.082, 7.226, 6.939], [6.123, 8.65, 6.939], [6.123, 10.112, 4.957], [4.082, 5.764, 8.922], [4.082, 7.226, 10.905], [6.123, 8.65, 10.905], [6.123, 10.112, 8.922], [4.082, 5.764, 12.887], [4.082, 7.226, 14.87], [6.123, 8.65, 14.87], [6.123, 10.112, 12.887], [0.023, 11.508, 16.863], [0.007, 1.44, 18.931], [2.059, 2.908, 18.985], [2.051, 4.301, 16.883], [0.02, 11.519, 20.982], [8.163, 1.469, 22.997], [2.062, 2.915, 22.946], [2.041, 4.506, 20.965], [0.019, 5.803, 16.86], [0.001, 7.159, 19.028], [2.059, 8.636, 18.971], [2.044, 9.953, 16.775], [0.019, 5.821, 20.979], [0.1, 7.246, 22.892], [2.064, 8.629, 22.943], [2.141, 10.101, 21.059], [4.062, 11.511, 16.866], [4.067, 1.35, 19.036], [6.1, 2.914, 18.989], [6.113, 4.331, 16.878], [4.064, 11.523, 20.986], [4.081, 1.379, 22.897], [6.101, 2.92, 22.952], [6.122, 4.534, 20.984], [4.065, 5.799, 16.861], [4.081, 7.128, 19.02], [6.105, 8.633, 18.982], [6.124, 10.043, 16.884], [4.063, 5.811, 20.981], [3.987, 7.215, 22.904], [6.108, 8.631, 22.951], [6.022, 10.192, 20.967], [0.023, 11.508, 25.028], [0.007, 1.44, 27.096], [2.059, 2.908, 27.15], [2.051, 4.301, 25.048], [0.02, 11.519, 29.147], [8.163, 1.469, 31.162], [2.062, 2.915, 31.111], [2.041, 4.506, 29.13], [0.019, 5.803, 25.025], [0.001, 7.159, 27.193], [2.059, 8.636, 27.136], [2.044, 9.953, 24.939], [0.019, 5.821, 29.144], [0.1, 7.246, 31.057], [2.064, 8.629, 31.107], [2.141, 10.101, 29.224], [4.062, 11.511, 25.03], [4.067, 1.35, 27.201], [6.1, 2.914, 27.154], [6.113, 4.331, 25.043], [4.064, 11.523, 29.151], [4.081, 1.379, 31.062], [6.101, 2.92, 31.117], [6.122, 4.534, 29.148], [4.065, 5.799, 25.026], [4.081, 7.128, 27.185], [6.105, 8.633, 27.147], [6.124, 10.043, 25.049], [4.063, 5.811, 29.145], [3.987, 7.215, 31.069], [6.108, 8.631, 31.116], [6.022, 10.192, 29.132]]}, "superlattice_after_relaxing": {"cell_A": [[8.164, 0.0, 0.0], [0.0, 11.546, 0.0], [0.0, 0.0, 32.191]], "symbols": ["Ge", "Ge", "Ge", "Ge", "Ge", "Ge", "Ge", "Ge", "Ge", "Ge", "Ge", "Ge", "Ge", "Ge", "Ge", "Ge", "Ge", "Ge", "Ge", "Ge", "Ge", "Ge", "Ge", "Ge", "Ge", "Ge", "Ge", "Ge", "Ge", "Ge", "Ge", "Ge", "Ge", "Ge", "Ge", "Ge", "Ge", "Ge", "Ge", "Ge", "Ge", "Ge", "Ge", "Ge", "Ge", "Ge", "Ge", "Ge", "Ge", "Ge", "Ge", "Ge", "Ge", "Ge", "Ge", "Ge", "Ge", "Ge", "Ge", "Ge", "Ge", "Ge", "Ge", "Ge", "In", "P", "In", "P", "In", "P", "In", "P", "In", "P", "In", "P", "Ga", "P", "Ga", "P", "In", "P", "In", "P", "Ga", "P", "In", "P", "In", "P", "In", "P", "Ga", "P", "In", "P", "In", "P", "In", "P", "In", "P", "In", "P", "In", "P", "In", "P", "Ga", "P", "Ga", "P", "In", "P", "In", "P", "Ga", "P", "In", "P", "In", "P", "In", "P", "Ga", "P", "In", "P"], "positions_A": [[0.024, 11.592, 0.994], [0.011, 1.596, 2.927], [2.042, 3.027, 2.992], [2.052, 4.461, 1.019], [-0.001, 11.688, 4.921], [0.001, 1.601, 6.905], [2.042, 3.024, 6.943], [2.044, 4.48, 4.965], [-0.001, 11.681, 8.882], [-0.001, 1.602, 10.855], [2.04, 3.026, 10.905], [2.041, 4.487, 8.921], [-0.003, 11.695, 12.829], [-0.003, 1.564, 14.818], [2.037, 2.962, 14.812], [2.039, 4.505, 12.885], [0.023, 5.881, 0.951], [0.003, 7.388, 2.917], [2.041, 8.807, 2.96], [2.044, 10.122, 0.891], [-0.001, 5.899, 4.898], [-0.001, 7.367, 6.889], [2.042, 8.795, 6.917], [2.041, 10.267, 4.938], [-0.0, 5.912, 8.881], [-0.002, 7.372, 10.866], [2.04, 8.796, 10.905], [2.04, 10.254, 8.91], [-0.002, 5.923, 12.852], [-0.005, 7.342, 14.852], [2.036, 8.746, 14.839], [2.037, 10.277, 12.891], [4.066, 11.586, 0.941], [4.076, 1.599, 2.89], [6.128, 3.029, 2.953], [6.117, 4.494, 0.984], [4.086, 11.687, 4.897], [4.082, 1.598, 6.894], [6.123, 3.022, 6.937], [6.124, 4.468, 4.948], [4.081, 11.681, 8.881], [4.08, 1.599, 10.865], [6.121, 3.026, 10.905], [6.121, 4.488, 8.917], [4.079, 11.693, 12.849], [4.078, 1.563, 14.849], [6.12, 2.961, 14.821], [6.12, 4.505, 12.89], [4.065, 5.884, 0.986], [4.083, 7.4, 2.934], [6.128, 8.811, 2.994], [6.129, 10.215, 0.999], [4.087, 5.901, 4.904], [4.084, 7.367, 6.892], [6.123, 8.794, 6.938], [6.126, 10.261, 4.967], [4.081, 5.913, 8.881], [4.081, 7.373, 10.862], [6.121, 8.796, 10.906], [6.123, 10.256, 8.92], [4.079, 5.925, 12.846], [4.08, 7.352, 14.837], [6.121, 8.747, 14.82], [6.122, 10.279, 12.883], [-0.004, 11.474, 16.852], [0.001, 1.303, 18.985], [2.058, 2.764, 18.961], [2.043, 4.167, 16.823], [0.019, 11.366, 21.021], [8.163, 1.319, 23.034], [2.061, 2.767, 22.945], [2.039, 4.357, 20.957], [-0.006, 5.693, 16.894], [-0.003, 7.003, 19.082], [2.06, 8.478, 18.997], [2.04, 9.937, 16.876], [0.019, 5.677, 21.029], [0.101, 7.098, 22.939], [2.065, 8.482, 22.969], [2.141, 9.947, 21.085], [4.079, 11.481, 16.908], [4.069, 1.216, 19.121], [6.097, 2.764, 19.0], [6.114, 4.155, 16.844], [4.064, 11.371, 21.04], [4.083, 1.23, 22.943], [6.102, 2.773, 22.957], [6.122, 4.392, 20.99], [4.081, 5.69, 16.856], [4.078, 6.958, 19.056], [6.098, 8.474, 18.948], [6.118, 9.936, 16.844], [4.061, 5.666, 21.025], [3.988, 7.068, 22.947], [6.109, 8.487, 22.95], [6.021, 10.034, 20.948], [0.023, 11.365, 25.07], [0.009, 1.29, 27.148], [2.06, 2.762, 27.153], [2.053, 4.153, 25.051], [0.019, 11.366, 29.203], [8.166, 1.34, 31.23], [2.069, 2.833, 31.18], [2.043, 4.347, 29.134], [0.02, 5.655, 25.067], [0.004, 7.013, 27.237], [2.06, 8.49, 27.137], [2.045, 9.813, 24.956], [0.022, 5.662, 29.185], [0.097, 7.113, 31.105], [2.066, 8.542, 31.152], [2.142, 9.947, 29.219], [4.065, 11.366, 25.074], [4.069, 1.207, 27.243], [6.103, 2.766, 27.155], [6.115, 4.184, 25.049], [4.068, 11.365, 29.185], [4.083, 1.248, 31.098], [6.098, 2.835, 31.17], [6.126, 4.376, 29.142], [4.067, 5.652, 25.069], [4.081, 6.981, 27.234], [6.106, 8.484, 27.146], [6.126, 9.897, 25.051], [4.066, 5.652, 29.194], [3.994, 7.083, 31.134], [6.111, 8.551, 31.18], [6.024, 10.034, 29.131]]}, "run_times": ["r²SCAN+rVV10 relaxation of a strained layer in VASP, 2 runs (4 to 32 atoms): 178 to 1,507 s each on 16 vCPUs (AMD EPYC, Intel Xeon).", "r²SCAN and HSE06 levels of a strained layer in VASP, 2 runs (4 to 32 atoms): 311 to 1,356 s each on 16 vCPUs (AMD EPYC).", "r²SCAN levels of a strained layer, without and with spin–orbit coupling, in VASP, 2 runs (4 to 32 atoms): 41 to 745 s each on 16 vCPUs (AMD EPYC).", "r²SCAN relaxation of the superlattice in VASP (128 atoms): 2,858 s on 60 vCPUs (AMD EPYC)."]}